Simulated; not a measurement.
{"defect": "a dangling bond on N, backed by two Si", "passivant": "Se in place of the N", "place": "2.5 Å into the amorphous Si₃N₄ from interface 2, the N face, (000-1), of GaN under Si₃N₄", "stack": "Si₃N₄ on the polar faces of GaN", "series": ["one dangling bond's passivants (at H176, a dangling bond on N, backed by two Si) in a stack of Si₃N₄ on the polar faces of GaN, by the passivant", "Se in place of the N on the dangling bonds in a stack of Si₃N₄ on the polar faces of GaN"], "model": "The clean cell has 292 atoms and is 11.5 × 11.5 Å in the plane. It repeats 12 Å of GaN and 11 Å of amorphous Si₃N₄, with no vacuum. In the plane the GaN has r²SCAN's lattice constant (a = 3.184 Å). The film is one small network of about 3.0 g/cm³, which stands in for the glass. 10% of its atoms are H, which its band edges and permittivity leave out. Interface 1 has 13 Ga–N bonds to the film. Interface 2 has seven N–Si bonds to the film, with three threefold N atoms left unbonded to it. Both faces' bonding was chosen by counting electrons, to fill every bond and to offset the crystal's polarisation. In r²SCAN the highest filled level, which lies mostly on N in the film, is 0.4 eV over the channel's valence edge. The cell has one twofold N atom, five fourfold N atoms and one fivefold Si atom. The cell is one of 48 networks that were annealed by switching bonds under a model of springs, with 21 H atoms on chosen sorts of site. The learned potential PET-MAD relaxed the lowest, and r²SCAN chose among eight for a low energy, a clean gap, a small field in the channel and a usual density. The cell was aged until 47 anneals and pushes with PET-MAD proposed nothing that r²SCAN put 0.01 eV lower. r²SCAN then relaxed its atoms and its period. A real interface has many local structures, and this is only one.", "method": "Plane-wave PAW DFT in our DFT code, with waves that fade out about a cutoff of 510 eV and end at 561, the one k-point (¼, ¼, ¼) and 0.01 eV of Gaussian smearing. The meta-GGA r²SCAN and the screened hybrid HSE06 each relaxed all the atoms, at a fixed lattice. The learned potential PET-MAD, which knows no charge, relaxed 11 starts of the bare defect and 15 with the passivant, and proposed their forms. Rough neutral single points, and then the relaxed states' orbitals, suggested which charges could be stable with the Fermi level between about 0.0 and 4.8 eV on HSE06's scale below. No charge past ±4 was tried, nor past ±2 in a cell that differs from the clean one only by an O atom or an added H. r²SCAN relaxed the likeliest forms, and any that were built by rule, with the charge +1, 0 or −1 when bare and +4, +3, +2, +1, 0 or −2 with the passivant. HSE06 relaxed the lowest of them, and further starts. Each charge's lowest state was then solved again with a free spin and a search for lower electronic states. A charge counts only if it stays at the defect, and its periodic images are removed by this study's own solution of Komsa and Pasquarello's model for layered dielectrics. The single points are only of the charges that HSE06 holds. So small a cell can't show a shallow level. A layer's band edges are calculated apart, in the same functional on a k-mesh, and lined up by the potential at its inner atoms. They are the bulk material's, and lack a thin layer's confinement, though a monolayer's are those of the lone sheet. A crystal's have r²SCAN's shift from spin–orbit coupling, which nothing else has, and a glass's lie in the tails of its bands. No energy has vibrations or temperature.", "known_errors": "Against 10 measured activation energies of H₂'s reaction with dangling bonds and of the H's loss, with zero-point terms, HSE06 was 0.35 eV off on average (16% of their size). That missed our marks, but beat predicting no change between like cases. The others' mean misses were: HISS 0.36 eV (17%), r²SCAN 0.39 eV (18%). At the Si and Ge of a channel, its barriers counted from H₂ in the gas were on average 0.33 eV too low (21%), and its energies to free an H atom 0.48 eV too high (18%). Some of the measured barriers count from H₂ dissolved in the oxide, which could move that first error by 0.1 eV (6%) either way. Those are all in Si, SiGe, SiC or SiO₂, and no other material's, passivant's or step's energy was checked. r²SCAN's anharmonic X–H stretches were on average 2.6% from 12 measured ones, some of them on free surfaces. That failed our check, as it did no better between like cases than predicting no change. Against 10 measured levels of dangling bonds at Si and SiC under SiO₂, HSE06 was 0.58 eV off on average (28% of the gap). That failed our check, as it did no better between like cases than predicting no change. On Si its +1/0 levels were on average 0.31 eV too low (28%), and its 0/−1 levels 0.13 eV too high (12%). On SiC those of a C adatom over a second-layer C, which may not be the measured centre, were 2.01 eV too high (62%). On the hollow site, which was tried afterwards, its +1/0 level was 0.43 eV too low (13%), and its 0/−1 level 0.92 eV too high (28%). Against 46 measured levels of main-group defects in bulk crystals, placed in the middle of such stacks' channels, HSE06 gave a value for 43, and was 0.13 eV off on average (7% of the gap). That missed our marks, but beat predicting no change between like cases. Against 24 measured levels of transition metals placed likewise, HSE06 was 0.18 eV off on average (13% of the gap). That passed our check. Against 9 measured levels in insulators, which are less surely assigned, HSE06 gave a value for 7, and was 0.54 eV off on average (8% of the insulator's calculated gap), mostly too low. That missed our marks, but beat predicting no change between like cases. Against 36 measured valence offsets at insulators, HSE06 was 0.73 eV off on average (36% of their size), mostly too low. That missed our marks, but beat predicting no change between like cases. HSE06's isotropic hyperfine couplings were a median of 22% from 9 measured ones. That missed our marks, but beat predicting no change between like cases. This stack's HSE06 barrier for holes from amorphous Si₃N₄ into GaN, at its (0001) face, is 0.10 eV (23%) over the median of 4 laboratories' measurements, which span 1.6 eV. This stack's HSE06 barrier for holes from GaN into amorphous Si₃N₄, at its (000-1) face, is 0.51 eV (11% of the latter layer's calculated gap) under the median of 2 laboratories' measurements. At the nitride's K centre (a dangling bond on Si with three N behind it), HSE06 had the neutral's spin on that Si, as measured, at 6 of 6 sites, and the measured negative U at 2 of 6 sites (with no value at 1). The mean of its two levels was 1.22 eV too low (27% of the gap). This is no independent check. A 4×4 k-mesh moved r²SCAN's formation energies of seven defects by up to 0.03 eV (about 1%) in a stack on Si that is 12 Å wide, and a Si vacancy's by 0.18 eV (about 5%) in one of 11 Å. The search for forms had one round unless the method says two, and it can miss a lower one, above all in a glass. After one round, a harder search put some charge over 0.1 eV lower in r²SCAN in 18 of 70 random defects, by 0.55 eV on average (19% of those formation energies) and up to 1.3. After two, a third round did so in 8 of 50 others, by 0.47 eV on average (23% of those formation energies) and up to 1.0. A state with fewer than two unpaired electrons had our DFT code's light search for lower electronic states, and its standard one lowered none of 180 such states. In 139 defects, VASP's r²SCAN levels on the same structures differed by 0.02 eV on average (0.8% of the first layer's HSE06 gap). In 73 cases drawn at random, a wider search from another seed found a passivated form over 0.1 eV lower in r²SCAN for 21, by up to 3.44 eV (74% of its binding energy). In 69 cases, VASP's r²SCAN binding energy on the same structures differed by 0.03 eV on average (0.5%).", "notes": ["Where a charge has rebonded, that goes into its binding and reaction energies too.", "In HSE06 the valence band of amorphous Si₃N₄ reaches into the gap of GaN, to 0.36 eV, so a level or a Fermi level under that lies in that band.", "Bare: The defect may have further levels in its own layer's wider gap, since a charge whose orbital lies in the bands of GaN can't be kept on it here.", "With the passivant: In HSE06's charge +2 every held start rebonded, so that the defect left the site at which it was made, or spread into the glass. A level to a charge that stayed includes that rearrangement, which needn't be undone when the carrier returns.", "With the passivant: The defect may have further levels in its own layer's wider gap, since a charge whose orbital lies in the bands of GaN can't be kept on it here.", "With the passivant: A level within about 1 eV of an edge of amorphous Si₃N₄ may be that of a carrier which the glass traps by itself, beside the defect."], "conventions": "Edges, levels and orbitals count from each functional's own valence edge of GaN, where that layer comes nearest to the bare defect. A built-in field makes that edge vary with depth, which moves any energy that changes the charge. A binding energy is what it takes to remove the passivant, and a reaction energy is negative where passivation gives energy off. A solid element has its r²SCAN structure, a dense k-mesh, and no spin unless it's Cr, Mn, Fe, Co or Ni. An energy at an edge or at mid-gap has the Fermi level there in GaN, and each defect in its lowest held charge. Atoms keep their numbers in the clean stack, added ones follow those, and z runs across the layers. Each near atom is at its periodic image nearest the defect, so a bond may cross the cell's edge. An IAO charge is an atom's charge in our DFT code's intrinsic atomic orbitals.", "band_edges_eV": {"HSE06": {"GaN": {"valence": 0.0, "conduction": 3.21}, "amorphous Si₃N₄": {"valence": 0.36, "conduction": 4.8}}, "HISS": {"GaN": {"valence": 0.0, "conduction": 4.06}, "amorphous Si₃N₄": {"valence": 0.28, "conduction": 5.56}}, "TASK": {"GaN": {"valence": 0.0, "conduction": 3.11}, "amorphous Si₃N₄": {"valence": 0.44, "conduction": 4.96}}, "r²SCAN": {"GaN": {"valence": 0.0, "conduction": 2.36}, "amorphous Si₃N₄": {"valence": 0.44, "conduction": 3.99}}, "G₀W₀ from HSE06, in the bulk crystal, on HSE06's scale, with no like correction to the defect's levels": {"known_error": "G₀W₀'s edges aren't shown to be better than the hybrids'. It has no vertex terms or vibrations, its gap of Si is 1.41 eV, or 26% over the 1.12 measured at room temperature, and a start from r²SCAN made seven crystals' gaps 6 to 15% narrower.", "GaN": {"valence": -0.8, "conduction": 3.11}}}, "reaction_energy_at_mid-gap_eV": {"exchanging atoms with trigonal Se and N₂ molecules": {"HSE06": -0.87, "HISS": -1.17, "r²SCAN": -0.83}}, "effect on the gap of GaN": {"bare, it has a deep level in the gap; with the passivant, it has a deep level in the gap, with a charge that has rebonded": ["HSE06", "HISS", "TASK", "r²SCAN"]}, "lowest_held_charges_as_the_Fermi_level_rises_through_that_gap": {"bare": {"HSE06": ["+1", "0", "−1"], "HISS": ["+1", "0", "−1"], "TASK": ["+1", "0", "−1"], "r²SCAN": ["+1", "0", "−1"]}, "passivated": {"HSE06": ["+2", "+1", "0"], "HISS": ["+2", "+1", "0"], "TASK": ["+2", "+1", "0"], "r²SCAN": ["+2", "+1", "0"]}}, "charge_transition_levels_eV": {"bare": {"+1/0": {"HSE06": 1.91, "HISS": 2.23, "TASK": 1.15, "r²SCAN": 1.13}, "0/−1": {"HSE06": 1.93, "HISS": 2.35, "TASK": 1.66, "r²SCAN": 1.52}}, "passivated": {"+2/+1": {"HSE06": 1.44, "HISS": 1.74, "TASK": 0.87, "r²SCAN": 0.76}, "+1/0": {"HSE06": 1.66, "HISS": 2.07, "TASK": 1.1, "r²SCAN": 1.12}}}, "agreement_of_the_functionals": {"all_give_the_reaction_with_the_elements_one_sign": true}, "bare_at_mid-gap_in_HSE06": [{"charge": "+1", "net_spin_moment_mu_B": 0, "atoms": [{"atom": "N175", "bonds_angstrom": {"N260": 1.513, "Si209": 1.869, "Si224": 1.944}, "bond_angles_degrees": [105.7, 108.2, 135.1], "iao_charge": -0.7, "iao_charge_in_the_clean_stack": -0.99}], "new_bonds_angstrom": {"N175–N260": 1.51}, "largest_move_of_a_host_atom_angstrom": {"within 5 Å": 0.66, "beyond": 0.18}, "included_correction_for_periodic_images_eV": 0.12}], "passivated_in_HSE06": [{"charge": "+2", "net_spin_moment_mu_B": 0, "atoms": [{"atom": "Se293", "bonds_angstrom": {"N260": 1.955, "Si209": 2.263}, "bond_angles_degrees": [92.2], "iao_charge": 0.14}], "new_bonds_angstrom": {"Si209–Se293": 2.26, "Si224–N239": 1.87, "N260–Se293": 1.96}, "largest_move_of_a_host_atom_angstrom": {"within 5 Å": 1.05, "beyond": 0.29}, "localised_orbitals": [{"eV": 2.89, "spin": "both", "filling": 0.0, "share_on_the_near_atoms": 0.85, "largest_shares": {"Se293": 0.37, "N260": 0.21, "H164": 0.08}}], "included_correction_for_periodic_images_eV": 0.38}, {"charge": "+1", "net_spin_moment_mu_B": 1, "atoms": [{"atom": "Se293", "bonds_angstrom": {"Si209": 2.213}, "iao_charge": -0.19}], "new_bonds_angstrom": {"Si209–Se293": 2.21, "Si224–N239": 1.89}, "largest_move_of_a_host_atom_angstrom": {"within 5 Å": 1.02, "beyond": 0.31}, "hirshfeld_spins": {"Se293": 0.57, "N260": 0.19}, "hyperfine_couplings_MHz": [{"atom": "Se293", "isotope": "Se-77", "isotropic": 228.7, "principal_values": [-102.8, -98.3, 887.2]}, {"atom": "N260", "isotope": "N-14", "isotropic": 37.9, "principal_values": [26.3, 26.5, 60.8]}, {"atom": "Si209", "isotope": "Si-29", "isotropic": 20.4, "principal_values": [18.5, 20.6, 22.2]}, {"atom": "H164", "isotope": "H-1", "isotropic": -9.8, "principal_values": [-22.0, -17.4, 10.1]}], "localised_orbitals": [{"eV": 0.26, "spin": "up", "filling": 1.0, "share_on_the_near_atoms": 0.63, "largest_shares": {"Se293": 0.32, "N5": 0.14, "N260": 0.14}}, {"eV": 2.28, "spin": "down", "filling": 0.0, "share_on_the_near_atoms": 0.91, "largest_shares": {"Se293": 0.49, "N260": 0.17, "H164": 0.08}}], "included_correction_for_periodic_images_eV": 0.06, "near_atoms_angstrom": {"Se293": [-0.48, 0.19, 0.1], "H164": [0.85, 0.79, 1.87], "Si209": [-1.35, -1.65, 0.95], "Si216": [0.74, 2.26, -1.55], "N260": [-2.4, -0.01, -1.59], "N288": [1.56, -1.83, -1.71], "N171": [-0.99, 2.21, -1.71], "N254": [-0.3, -2.94, 0.41], "N256": [2.16, 2.09, -0.43], "N6": [0.82, 0.78, 2.89], "Si224": [1.15, -0.6, -2.88], "H162": [-2.3, 1.5, 1.78], "N265": [1.2, 1.13, -2.87], "Si190": [0.14, -3.05, -1.29], "N3": [-1.39, -1.53, 2.71], "Si233": [-1.76, -1.23, -2.65], "H172": [-1.33, 2.95, -1.08]}}, {"charge": "0", "net_spin_moment_mu_B": 0, "atoms": [{"atom": "Se293", "bonds_angstrom": {"Si209": 2.261, "Si224": 2.468}, "bond_angles_degrees": [112.1], "iao_charge": -0.34}], "new_bonds_angstrom": {"Si209–Se293": 2.26, "Si224–Se293": 2.47}, "largest_move_of_a_host_atom_angstrom": {"within 5 Å": 0.34, "beyond": 0.1}, "localised_orbitals": [{"eV": 0.7, "spin": "both", "filling": 1.0, "share_on_the_near_atoms": 0.82, "largest_shares": {"Se293": 0.5, "N171": 0.1}}], "included_correction_for_periodic_images_eV": 0.0}], "charges_tried_and_not_held_with_the_passivant": {"r²SCAN": {"+4": "a hole lay in the stack's own filled states, wholly or in part", "+3": "the charge or a change of bonds went elsewhere in the stack", "−2": "an electron lay in the stack's own empty states, wholly or in part"}}, "run_times": ["r²SCAN relaxation in our DFT code, 8 runs (291 to 292 atoms): 60 to 689 s each on 16 vCPUs (AMD EPYC, AMD EPYC 9755, Intel Xeon).", "search of the defect's forms with the learned potential PET-MAD, 2 runs (291 atoms): 198 to 331 s each on 16 vCPUs (AMD EPYC, Intel Xeon).", "r²SCAN single point with a search for lower states in our DFT code, 4 runs (291 to 292 atoms): 124 to 299 s each on 16 vCPUs (AMD EPYC, Intel Xeon).", "r²SCAN rough single points on the proposed forms in our DFT code, 5 runs (291 atoms): 64 to 222 s each on 16 vCPUs (AMD EPYC, Intel Xeon).", "r²SCAN relaxation in our DFT code, 12 runs (291 to 292 atoms): 12 to 42 s each on one H100.", "HSE06 relaxation in our DFT code (292 atoms): 520 s on 16 vCPUs (AMD EPYC).", "HSE06 single point with a search for lower states in our DFT code (292 atoms): 599 s on 32 vCPUs (AMD EPYC).", "HSE06 relaxation in our DFT code, 7 runs (291 atoms): 17 to 34 s each on one H100.", "HSE06 single point with a search for lower states in our DFT code, 6 runs (291 atoms): 39 to 52 s each on one H100.", "HISS single point with a search for lower states in our DFT code, 4 runs (291 to 292 atoms): 620 to 1,385 s each on 32 vCPUs (AMD EPYC, Intel Xeon).", "TASK single point with a search for lower states in our DFT code, 4 runs (291 to 292 atoms): 135 to 409 s each on 16 vCPUs (AMD EPYC, Intel Xeon, Intel Xeon 6975P-C).", "r²SCAN single point with a search for lower states in our DFT code, 3 runs (291 atoms): 13 to 21 s each on one H100.", "HISS single point with a search for lower states in our DFT code, 3 runs (291 atoms): 57 to 77 s each on one H100.", "TASK single point with a search for lower states in our DFT code, 3 runs (291 atoms): 17 to 19 s each on one H100."]}